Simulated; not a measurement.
{"formula": "NbTe2", "space_group": "Fmm2", "property": "plasma frequency and Fermi velocity", "method": {"name": "r²SCAN+rVV10", "program": "The DFT code and BoltzTraP2 26.3.1", "known_error": "In our tests on 28 metals, its plasma frequencies missed the measured ones by 13% in the median and were mostly too high, most of all in the magnets Fe and FeSn, at 1.7 and 2.6 times the measured."}, "notes": ["BoltzTraP2 interpolated the bands from 990 irreducible k-points. The sums over the Fermi surface are at 300 K, without spin–orbit coupling. The plasma frequency is Drude's, unscreened. All electrons are taken to have one mean free path λ, which isn't calculated. Correlations that make electrons heavier are left out.", "These are the figures of the magnetic order that is given, and can change much with that order.", "The remaining notes are on the crystal's structure and ground state.", "r²SCAN+rVV10 can give a metal moments that are too large, or that the real one lacks, and can choose the wrong order."], "caution": "The crystal's structure or ground state is in some doubt; see the notes after the results.", "values": {"plasma_frequency_eV": 1.56, "rms_fermi_velocity_1e5_m_per_s": 2.58, "resistivity_times_mean_free_path_1e-16_ohm_m2": 56.1, "lowest_plasma_frequency_eV": 0.94, "highest_plasma_frequency_eV": 1.82, "resistivity_times_mean_free_path_along_best_axis_1e-16_ohm_m2": 39.7, "resistivity_times_mean_free_path_along_worst_axis_1e-16_ohm_m2": 161, "spin_polarisation_of_current_percent": -25}, "structure": {"cell": {"a": 3.721, "b": 14.172, "c": 6.39}, "sites": [["Nb", "4a", 0, 0, 0], ["Te", "8c", 0, 0.1285, 0.3344]], "relaxed_in": "r²SCAN+rVV10", "starting_structure": "a calculated one from the Alexandria database"}, "ground_state": {"method": "r²SCAN+rVV10", "program": "dft", "energy_above_hull_meV_per_atom": 11, "magnetic_order": "ferromagnetic", "kind_of_order_is_decided_in_this_method": false}, "notes_on_the_results": {"notes": ["The plasma frequency is 1.82 eV along c, 1.75 along a and 0.94 along b, with a root mean square of 1.56.", "The resistivity times λ is 39.7 × 10⁻¹⁶ Ω m² along c, 45.3 along a and 161 along b, with a harmonic mean of 56.1.", "The mean plasma frequency is 0.95 eV for the majority spin and 1.23 eV for the minority spin, which add in squares. In these sums the two spins have 0.11 and 0.28 states per eV and atom, with root-mean-square velocities of 2.99 and 2.40 × 10⁵ m/s. With one relaxation time, the current's spin polarisation is 25%, in favour of the minority spin.", "The remaining notes are on the crystal's structure and ground state.", "The crystal lies 11 meV per atom above another structure of this formula, a measured one (COD 2310357) in space group C2/m.", "The magnetic order is undecided, since the lowest states are too close to rank with confidence."]}, "run_times": {"this_property": ["r²SCAN+rVV10 single point with band energies, 5 runs (3 atoms, 3,200 k-points, spin-polarised): from 15 s (bands at 176 k-points) to 53 s (bands at 320 k-points) on 16 vCPUs, summing to 2.4 min.", "BoltzTraP2, band interpolation and Boltzmann transport, 3 runs (3 atoms, 3 bands): from 4 s (176 irreducible k-points) to 9 s (990 irreducible k-points) on 4 vCPUs (AMD EPYC), summing to 17 s.", "Together these used 40 vCPU-minutes."]}}